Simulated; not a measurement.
{"formula": "RbCuMnTe2", "space_group": "I-4m2", "property": "refractive index and optical absorption", "method": {"name": "r²SCAN+rVV10 by independent particles, moved to HSE06's gap, without excitons, local fields, phonons or spin–orbit coupling", "program": "dft", "known_error": "We have no test on magnets, and in our tests on 54 other crystals with direct gaps over 1.2 eV, it missed the refractive index measured below the gap by 3% on average."}, "notes": ["In a magnet one shift for all transitions is crude, and those within an ion's own shell, which colour many such crystals, are missing. If p, d or f levels of Te form a band edge, spin–orbit coupling mixes them, which can brighten a weak or forbidden transition, though not one that parity forbids, and can shrink the spread between polarisations.", "The onsets share the error of HSE06's gap. In our tests on 44 magnetic insulators of 3d metals, HSE06 missed the measured gap, mostly an edge of absorption, by 0.7 eV on average, and was usually too wide.", "The remaining notes are on the crystal's structure and ground state.", "Without a U, the gap in r²SCAN+rVV10 of a compound with moments on an open d shell can be several times too narrow.", "r²SCAN+rVV10 can choose the wrong magnetic order, or give one to a crystal that really has none."], "caution": "Some of these results are doubtful; see the notes after them.", "values": {"refractive_index_at_long_wavelengths": 2.53, "electronic_permittivity": 6.41, "refractive_index_at_589_nm": 2.78, "refractive_index_at_589_nm_by_polarisation": {"across c": 2.85, "along c": 2.66}, "birefringence_at_long_wavelengths": 0.119, "birefringence_at_589_nm": 0.188, "abbe_number": null, "onset_of_direct_absorption_at_1_per_μm_eV": 2.62, "onset_above_band_gap_eV": 0.17, "onset_of_direct_absorption_at_10_per_μm_eV": 3.0, "direct_absorption_at_589_nm_per_μm": 0, "efficiency_of_an_ideal_solar_cell_0.5_μm_thick_by_direct_absorption_percent": 9.3}, "structure": {"cell": {"a": 4.301, "c": 15.149}, "sites": [["Rb", "2a", 0, 0, 0], ["Cu", "2c", 0, 0.5, 0.25], ["Mn", "2d", 0, 0.5, 0.75], ["Te", "4e", 0, 0, 0.3567]], "relaxed_in": "r²SCAN+rVV10", "starting_structure": "a calculated one, made by putting other elements into a structure from the Materials Project or the Crystallography Open Database and relaxing it with the learned potential PET-OMat"}, "ground_state": {"method": "r²SCAN+rVV10", "program": "dft", "energy_above_hull_meV_per_atom": 0, "magnetic_order": "antiferromagnetic"}, "notes_on_the_results": {"notes": ["Every transition is moved up by 0.81 eV, which makes the least direct gap 2.60 eV, as in HSE06. The band gap in HSE06 is 2.45 eV, and without phonons nothing is absorbed between the two.", "The transition across r²SCAN+rVV10's least direct gap is weak: its Kane energy 2|p|²/m is 0.34 eV, as a mean over polarisations (0.51 across c and 0.00 along c). That is summed over the 2 transitions within about 0.03 eV of the lowest. The first transition at that point whose mean Kane energy is 1 eV or more lies 1.50 eV higher.", "Some polarisation reaches 1 per μm at 2.60 eV, and at 2.72 eV all of them do, a spread of 0.11 eV. By axis, it is first reached at 2.61 eV across c and 2.72 eV along c.", "Up to 10 eV, the mean ε₂, smoothed by 0.1 eV, has peaks of 7.1 at 3.3 eV and 8.5 at 6.3 eV.", "The mean index rises by 0.3101 from 656 to 486 nm, for an Abbe number of 5.8, which doesn't count, since the crystal absorbs at or near those wavelengths.", "Sunlight (AM1.5G) offers 6.8 mA/cm² above the band gap of 2.45 eV, of which a film 500 nm thick on a mirror, with no reflection at its front, absorbs 4.7 by direct transitions. With only the radiative loss of a perfect absorber with that gap, a film's efficiency would be 9.3%.", "The order of its spins splits polarisations that the given structure makes alike, so the spread of the onsets is unsure, and the birefringence may owe something to that order."]}, "run_times": {"this_property": ["HSE06 single point with band energies (10 atoms, 36 k-points, bands at 6 k-points, spin-polarised): 36 s on 16 vCPUs (AMD EPYC).", "r²SCAN+rVV10 single point with independent-particle optics (10 atoms, 144 k-points, 36-point k-mesh for the optics, 136 bands, k·p interpolation between the k-points, spin-polarised): 59 s on 16 vCPUs (Intel Xeon).", "r²SCAN+rVV10 single point with independent-particle optics (10 atoms, 144 k-points, 1 k-point for the optics, 29 empty bands, spin-polarised): 34 s on 16 vCPUs (Intel Xeon).", "Together these used 34 vCPU-minutes."]}}